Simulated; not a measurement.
{"step": "Ti(HBr)NBr* → TiNBr* + HBr*", "face": "TiN(100)", "about": "Part of a network of reactions for the thermal atomic layer deposition of TiN on itself. The slab was cut from the crystal at rev-vdW-DF2's lattice (a = 4.230 Å), and is 6.4 Å thick, with its lowest 50% of atoms held and N and Ti outermost. In rev-vdW-DF2 it had the lowest surface energy of 6 endings with the film's own formula, of 6 low-index faces that aren't polar, each in its smallest cell. In rev-vdW-DF2's tests of this slab with Cl, CO and an adatom, a finer k-mesh than the energies' moved an energy of adsorption by up to 0.03 eV (1.4%), a wider cell (where the site was the same) by 0.010 eV (0.5%), and more held layers by 0.12 eV (6.2%), where the percentages are of those energies' mean size. Its low work function can bring the program's warning of density in the vacuum, but 7.5 Å more vacuum moved the energies of NH₃, NH₂ and Br by under 0.001 eV (0.1% of their binding). Vibrations are taken on a rigid slab, so by the reduced mass the stretch of a bond to one of its N, other than H's, can be a quarter or more too low.", "method": "Plane-wave PAW DFT in our DFT code. rev-vdW-DF2 made the structures and vibrations, from starts that learned potentials proposed, and r²SCAN+rVV10, optB88-vdW and RPBE are single points on those structures. optB88-vdW is close kin to rev-vdW-DF2, so their agreement shows little, and RPBE has no dispersion, so it binds large fragments too weakly. A star marks what is adsorbed. Each fragment is alone in its cell on a clean face, where a film that grows is crowded and rough. Energies are electronic, with no zero-point energy unless they say so. The slab is Ti48N48, with its lowest 48 atoms held, in a cell of 1.07 nm² by 25 Å, with a dipole correction. Its k-mesh is 2×2 shifted for structures and 3×3 for energies, which are extrapolated from a Gaussian smearing of 0.2 eV. Each energy had a search for lower electronic states. rev-vdW-DF2's also tested for a magnet, and the other methods have spin only where it found one. Wavenumbers are with the slab held still, so by the reduced mass the stretch of a bond to one of its atoms is too low, by up to about half where that atom is much the lighter. Reactants and products are each at their lowest found, and apart, from runs that aren't among those timed here. Atoms count as bonded within 1.22 times the sum of their covalent radii plus 0.1 Å, and hollows of different stacking aren't told apart.", "search": "The learned potential PET-MAD began 18 scans and 40 guesses with the bonds half made, and refined the lowest, which it also tried at 24 other places. Another learned potential climbed from 32 copies of the lowest tops. A second search began from a low pose of Ti(HBr)NBr* that DFT had relaxed. DFT tried 6 of the lowest paths, and a lower one may exist. Moves between sites and conformers are taken to be faster than the step. One calculator jumped between all these structures, which is the likely cause of any warning on its trajectory's energy.", "known_errors": ["Against 15 barriers of small molecules on Ru, Rh, Ir and NiAl, derived from measurements (three are those of functionals that match molecular beams, one of them RPBE), the mean absolute error was 0.41 eV (46% of the mean size) in rev-vdW-DF2, 0.50 (55%) in r²SCAN+rVV10, 0.35 (39%) in optB88-vdW and 0.16 (18%) in RPBE. On average rev-vdW-DF2 put the 7 from the gas 0.56 eV (77%) too low, the 5 splittings on the surface 0.29 eV (31%) too low and the 3 recombinations 0.28 eV (22%) too high. In rev-vdW-DF2, 29 differences between them of over 0.2 eV (0.87 on average) were 58% off, and 86% had the right sign. So rev-vdW-DF2 missed our pass mark (0.2 eV and 25%, with differences under 50% off and 85% right in sign). RPBE met it. Trends between faces are barely tested. No measured case had a halogen, a precursor or a large ligand, or was on Mo or a silicide.", "In all 26 whole reactions that were checked against tabulated enthalpies (of metal halides, carbonyls and RuO₄), all four methods put the way from the gaseous precursor to the film too far uphill, by a mean 1.6 to 1.9 eV a molecule (47% to 57% of the mean size). Their spread doesn't show this error, and how it's shared among the steps is unknown.", "A random 162 steps were searched again on PET-MAD alone, about three times as hard and from another seed. In rev-vdW-DF2 its top was over 0.1 eV lower (about 14% of a typical barrier) in 24, and that much higher in 11. Only 10 of the lower ones were converged saddles that lead to the products, and those were at most 0.5 eV lower.", "As a test of the program alone, VASP made r²SCAN+rVV10 single points on the same structures for 1099 steps of smaller fragments without spin. Its barriers differed from our DFT code's by a mean 0.004 eV (0.6% of their mean size), and by at most 0.03."], "outcome": "The top is a saddle that was converged on DFT's forces, with a negative curvature along its mode. DFT relaxations from its two sides gave the structures before and after it. Those could stop at 0.05 eV/Å, so either may be a shelf and no true minimum.", "top_above_the_reactants_eV": {"rev-vdW-DF2": 0.29, "r²SCAN+rVV10": 0.12, "optB88-vdW": 0.25, "RPBE": 0.2, "range": "0.17 eV, 79% of their mean size (0.17 eV without RPBE)"}, "rates": {"about": "By transition-state theory, at kT/h over the highest in free energy of the top and the two sides, with no tunnelling, diffusion or count of equivalent paths. Where two fragments meet, a constant is per site, and is to be multiplied by both coverages. The adsorbate's atoms vibrate harmonically on a rigid slab, with imaginary modes and those under 50 cm⁻¹ raised to that, which understates the entropy of what is loosely bound.", "°C": [200, 300, 400], "forward": {"rev-vdW-DF2_zero_point_change_to_the_top_eV": 0.02, "rev-vdW-DF2_prefactor_over_the_top_at_300_°C_per_s": "8.1e+12", "log10_rate_constant_per_s": {"rev-vdW-DF2": [9.5, 10.2, 10.6], "r²SCAN+rVV10": [11.3, 11.6, 11.8], "optB88-vdW": [9.9, 10.5, 10.9], "RPBE": [10.4, 10.9, 11.2], "range": [1.8, 1.4, 1.2], "range_without_RPBE": [1.8, 1.4, 1.2]}}}, "in_rev-vdW-DF2": {"apart": {"Ti(HBr)NBr*": "Ti to 1 N and 4 Ti; Br to 1 Ti; N to 1 Ti", "TiNBr*": "Ti to 1 N and 4 Ti; Br to 1 Ti; N to 1 Ti"}, "along_the_path": {"before": {"eV_against_the_top_on_the_structures_mesh": -0.08, "parting_Ti1–Br2_Å": 2.76, "bonded": "Ti to 1 N and 4 Ti; Br to 1 Ti; N to 1 Ti"}, "top": {"eV_against_the_top_on_the_structures_mesh": 0.0, "parting_Ti1–Br2_Å": 3.42, "bonded": "Ti to 1 N and 4 Ti; Br to 1 Ti; N to 1 Ti"}, "after": {"eV_against_the_top_on_the_structures_mesh": -0.08, "parting_Ti1–Br2_Å": 4.41, "bonded": "Ti to 1 N and 4 Ti; Br to 1 Ti (×2); N to 1 Ti"}}, "at_the_top": {"bonds_to_the_slab_Å": {"Ti1–N(s)": [1.93], "Ti1–Ti(s)": [2.75, 3.03, 3.03, 3.06], "Br4–Ti(s)": [2.87], "N5–Ti(s)": [1.85]}, "own_bonds_Å": {"Br2–H3": 1.45, "Ti1–Br4": 2.54, "Ti1–N5": 1.78}, "bader_charge_e": -0.53, "bader_charges_e": {"Ti1": 1.43, "Br2": -0.13, "H3": 0.1, "Br4": -0.69, "N5": -1.24}, "work_function_eV": {"clean": 3.17, "with_it": 3.9}, "d_band_centre_of_the_bonded_atoms_when_clean_eV": 0.79, "moment_of_the_cell_μB": 0.94, "largest_move_of_a_slab_atom_Å": 0.4, "wavenumbers_cm-1": "24i 26 40 48 69 73 122 194 231 259 300 349 585 758 2393", "structure_Å": "Ti1 0.00 0.00 1.96; Br2 -0.71 -3.12 3.18; H3 0.03 -4.21 3.77; Br4 2.35 0.47 2.80; N5 -1.74 -0.39 2.05; Ti(s) -2.10 -0.42 0.24; Ti(s) -0.37 2.17 -0.11; Ti(s) 2.24 0.45 -0.07; Ti(s) 0.48 -2.15 -0.12; N(s) 0.07 0.02 0.03"}}, "notes": ["HBr* has no energy, as it relaxed to Br* + H*."], "doubts": ["Some of these results are doubtful; see the notes after them."], "notes_on_the_results": {"doubts": ["No minimum was found for HBr on this face, so the barrier leaves out the products. With HBr as a gas they lie 0.63 eV above the reactants in rev-vdW-DF2, and 0.34 eV above this top, so freeing it takes at least that much more."]}, "run_times": ["a search for a fragment's poses with the learned potential PET-MAD (101 atoms): 455 s on 16 vCPUs (Intel Xeon).", "a search for a step's saddles with the learned potential PET-MAD, 2 runs (101 atoms): 945 to 1,047 s each on 16 vCPUs (AMD EPYC, Intel Xeon).", "rev-vdW-DF2 search for a saddle and its ends in our DFT code, with the learned potential PET-MAD choosing the steps, 3 runs (101 atoms): 732 to 7,015 s each on 16 vCPUs (AMD EPYC, Intel Xeon).", "rev-vdW-DF2 relaxation of a slab in our DFT code (96 atoms): 72 s on 16 vCPUs (Intel Xeon).", "rev-vdW-DF2 single point on a slab in our DFT code, with a search for lower electronic states, 2 runs (96 atoms): 53 to 339 s each on 16 vCPUs (AMD EPYC, Intel Xeon).", "r²SCAN+rVV10 single point on a slab in our DFT code, with a search for lower electronic states (96 atoms): 141 s on 16 vCPUs (AMD EPYC).", "optB88-vdW single point on a slab in our DFT code, with a search for lower electronic states (96 atoms): 53 s on 16 vCPUs (AMD EPYC).", "RPBE single point on a slab in our DFT code, with a search for lower electronic states (96 atoms): 125 s on 16 vCPUs (Intel Xeon).", "searches for saddles and their ends with a learned potential, and not DFT (101 atoms): 41 s on one shared H100.", "rev-vdW-DF2 single point on a slab in our DFT code, with a search for lower electronic states (101 atoms): 460 s on 32 vCPUs (Intel Xeon).", "r²SCAN+rVV10 single point on a slab in our DFT code, with a search for lower electronic states (101 atoms): 599 s on 32 vCPUs (Intel Xeon).", "optB88-vdW single point on a slab in our DFT code, with a search for lower electronic states (101 atoms): 356 s on 32 vCPUs (Intel Xeon).", "RPBE single point on a slab in our DFT code, with a search for lower electronic states (101 atoms): 242 s on 32 vCPUs (Intel Xeon).", "rev-vdW-DF2 force constants of an adsorbate by finite differences in our DFT code (101 atoms): 634 s on 16 vCPUs (AMD EPYC)."]}